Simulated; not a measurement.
{"formula": "SrPt5Si2", "space_group": "Immm", "property": "optical response and colour of a metal", "method": {"name": "r²SCAN", "program": "dft", "known_error": "In our tests on 21 metals, its reflectance near 633 nm missed the measured one by 4 percentage points in the median, but by 19 to 28 in copper, TiN and AuAl₂, and in an earlier test by 38 in VN."}, "notes": ["The spectrum is that of independent particles, without local fields or spin–orbit coupling. The free electrons' damping isn't calculated, but taken as 0.1 eV. The transitions between bands are smeared by 0.1 eV, and their lifetimes, which would smooth peaks and dips, are left out.", "A reflectance is a flat surface's at normal incidence, and the colour is that of its mirror reflection in daylight. They and ε are means over polarisations. The film is free-standing and has that mean ε, and the sunlight is AM1.5G. The sphere is far smaller than the wavelength, and a value for a range is a mean over photon energy.", "The lowest plasmon is taken as the first energy at which ε₁ rises through zero with an ε₂ under 2, or under 5 if that zero is sharp. The strongest peak of energy loss can lie far higher. Over 8 eV ε₁ often grazes zero, so the plasmon can be many eV wide, and another zero could have counted. Its energy hasn't been tested against measurement."], "values": {"unscreened_plasma_energy_of_free_electrons_eV": 4.21, "least_unscreened_plasma_energy_over_polarisations_eV": 3.23, "polarisation_of_plasmon_and_onset": "along b", "lowest_plasmon_eV": 15.65, "interband_onset_eV": null, "reflectance_percent": {"450 nm": 53, "550 nm": 53, "633 nm": 56, "650 nm": 57}, "permittivity_at_633_nm": {"ε1": -3.1, "ε2": 19}, "interband_ε2": {"0.5 eV": 40, "0.75 eV": 37, "1 eV": 38, "1.25 eV": 29, "1.5 eV": 26, "2 eV": 18, "3 eV": 11, "5 eV": 6.2}, "plasmonic_quality_−ε1/ε2_at_633_nm": 0.16, "colour_CIELAB": {"L*": 78, "a*": 3, "b*": 0, "C*": 3}, "sunlight_absorbed_by_an_opaque_piece_percent": 42, "daylight_through_a_10_nm_film_percent": 26, "width_of_hyperbolic_range_eV": 0.0, "absorption_of_a_small_sphere_in_water_um2_per_um3": {"400 to 700 nm": 18, "700 to 1350 nm": 5.0}, "mean_interband_ε2_from_800_to_2500_nm": 34}, "structure": {"cell": {"a": 3.939, "b": 7.023, "c": 9.865}, "sites": [["Sr", "2a", 0, 0, 0], ["Pt", "2d", 0.5, 0, 0.5], ["Pt", "8l", 0, 0.1972, 0.3466], ["Si", "4j", 0.5, 0, 0.2583]], "relaxed_in": "r²SCAN", "starting_structure": "a calculated one from the Alexandria database"}, "ground_state": {"method": "r²SCAN", "program": "dft", "energy_above_hull_meV_per_atom": 4, "magnetic_order": "none"}, "notes_on_the_results": {"notes": ["The DFT code found the electrons' ground state again for the spectrum, with its own PAW datasets, at the structure that an earlier build had relaxed. The spectrum's ε₁ includes, at each photon energy, the part from the empty bands above those that are summed, and from the atoms' cores where their datasets allow that.", "The free electrons' plasma energy is 4.21 eV (3.5 along a, 5.5 along b and 3.2 along c). The plasmon is given for light polarised along b, where the crystal conducts best. That polarisation's ε₁ first rises through zero at 3.88 eV, but with an ε₂ of 6.4 that is too damped to count as a plasmon. The lowest zero that is sharp, or has little loss, is the plasmon at 15.65 eV.", "For light polarised along b, the ε₂ of the transitions between bands is already over 1 at 0.3 eV, the lowest energy that is looked at, so no onset is given. A clear window, in which it stays under 1 just above the plasmon, is looked for only where the plasmon lies under 5 eV.", "At 633 nm, depending on the polarisation, it reflects 56% along a, 56% along b and 58% along c, a contrast of 2 points.", "The absorption of a small sphere of it in water has no strong, clear peak between 0.5 and 5 eV, but rises to 57 μm² per μm³ by 5 eV. The sphere's plasmon needs ε₁ near −3.5 and a small ε₂.", "From 0.61 eV to 1.67 eV, ε₁ is negative for one polarisation and positive for another, and that is the widest of several such stretches. But to count as hyperbolic it has to be larger in size than ε₂ in both, and no such range is 0.05 eV wide. Within that stretch it comes nearest at 1.40 eV, where ε is 8.1 + 27i along a, −11 + 24i along b and −3.7 + 31i along c.", "ε₁ only grazes zero at the plasmon of 15.65 eV, so a small change in ε₁ would remove that crossing. At energies just above the plasmon it stays under 0.02, and it turns negative again at 15.79 eV. Its widest positive stretch after that is from 16.23 eV to the spectrum's end, at 24.00 eV."]}, "run_times": {"this_property": ["r²SCAN single point with independent-particle optics (8 atoms, 540 k-points, 72 empty bands, k·p interpolation between 270 of the k-points): 2.0 min on 16 vCPUs (Intel Xeon)."]}}